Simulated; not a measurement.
{"formula": "K3WN3", "space_group": "Cmcm", "property": "spin–orbit splittings at the band edges", "method": {"name": "r²SCAN with spin–orbit coupling", "program": "dft", "known_error": "In our tests on 11 semiconductors with no atom heavier than tellurium, r²SCAN's split-off energies were typically 5% under the measured ones (in Carrier and Wei, arXiv:cond-mat/0403409), while its gaps are usually too narrow, and its spin splittings have had only one test against measurement (Sakano et al., arXiv:1205.3005)."}, "notes": ["The bands, and so the gap, were made self-consistent with spin–orbit coupling, with no atom moved.", "The crystal has an inversion, which with time reversal keeps every level twofold, so no band's spins are split.", "Coordinates of k are in the reciprocal axes of the conventional cell.", "The remaining notes are on the crystal's structure and ground state.", "The gap in r²SCAN is typically 20 to 30% too narrow, by our tests."], "values": {"r²SCAN_gap_without_the_coupling_eV": 1.85, "r²SCAN_gap_with_the_coupling_eV": 1.83, "valence_top_at": "near k = (0, 0, 0.33)", "conduction_bottom_at": "Γ", "valence_spin_splitting_meV": 0, "valence_spin_splitting_coefficient_α_eV_Å": 0, "conduction_spin_splitting_meV": 0, "conduction_spin_splitting_coefficient_α_eV_Å": 0}, "structure": {"cell": {"a": 12.137, "b": 7.096, "c": 6.458}, "sites": [["K", "4c", 0, 0.3618, 0.25], ["K", "8e", 0.2363, 0, 0], ["W", "4c", 0, 0.8493, 0.25], ["N", "4a", 0, 0, 0], ["N", "8g", 0.1229, 0.7021, 0.25]], "relaxed_in": "r²SCAN", "starting_structure": "a guess, made by putting other elements into another crystal's structure, and relaxing or resizing it with learned potentials"}, "ground_state": {"method": "r²SCAN", "program": "dft", "energy_above_hull_meV_per_atom": 0, "magnetic_order": "none"}, "notes_on_the_results": {"notes": ["Without the coupling, neither edge is a threefold level that lies clear of the other bands, so no split-off energy is given."]}, "run_times": {"this_property": ["r²SCAN+SOC single point with band energies (14 atoms, 36 k-points, with a search for the band edges over many further k-points): 16 s on 16 vCPUs (AMD EPYC)."]}}